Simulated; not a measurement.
{"formula": "Zr6MoAg", "space_group": "I4/mmm", "property": "electric field gradients and quadrupole couplings", "method": {"name": "r²SCAN", "program": "dft", "known_error": "In our tests on 74 crystals, 83 quadrupole couplings of various elements lay typically 10% from the measured ones, and within 25% four times in five, though small ones can be far off."}, "notes": ["The gradients are for atoms at rest. Vzz is the tensor's principal value of largest size. A coupling is the size of eQVzz/h, for the isotope's tabulated quadrupole moment Q (Stone, IAEA, INDC(NDS)-0833, 2021). A site's number counts its element's sites in the structure's order."], "caution": "Some of these results are doubtful; see the notes after them.", "values": {"sites": {"Zr1": {"Vzz_1e21_V_per_m2": 0.87, "asymmetry": 0.0, "isotope": "91Zr", "quadrupole_coupling_size_MHz": 3.71, "highest_NQR_line_MHz": 1.11}, "Zr2": {"Vzz_1e21_V_per_m2": 0.35, "asymmetry": 0.82, "isotope": "91Zr", "quadrupole_coupling_size_MHz": 1.48, "highest_NQR_line_MHz": 0.402}, "Mo": {"Vzz_1e21_V_per_m2": -6.49, "asymmetry": 0.0, "Vzz_axis": "along c", "isotope": "95Mo", "quadrupole_coupling_size_MHz": 3.45, "highest_NQR_line_MHz": 1.04}, "Ag": {"Vzz_1e21_V_per_m2": 1.19, "asymmetry": 0.0}}}, "structure": {"cell": {"a": 4.705, "c": 15.296}, "sites": [["Zr", "4e", 0, 0, 0.2439], ["Zr", "8g", 0, 0.5, 0.1121], ["Mo", "2a", 0, 0, 0], ["Ag", "2b", 0, 0, 0.5]], "relaxed_in": "r²SCAN", "starting_structure": "a calculated one from the Alexandria database"}, "ground_state": {"method": "r²SCAN", "program": "dft", "energy_above_hull_meV_per_atom": 73, "magnetic_order": "none"}, "notes_on_the_results": {"notes": ["By Löwdin's projections, Mo's d orbitals hold 5.61 electrons, and dxy + dx²−y² − (dxz + dyz)/2 − dz² is −0.04, with z along the axis of Vzz. These counts move charge from anions to cations, so they compare only between sites with like neighbours, and to about 0.03 electron. A positive imbalance makes Vzz more positive, but uneven p orbitals, which aren't counted, often outweigh it.", "At Zr1, Zr2 and Ag, a coarser mesh of k-points may change the gradient by up to a quarter, or by 0.04 × 10²¹ V/m² where it is small.", "Where the asymmetry is near 1, Vzz's sign and axis say little."]}, "run_times": {"this_property": ["r²SCAN single point with electric field gradients (8 atoms, 2,352 k-points): 13 s on 16 vCPUs (AMD EPYC).", "r²SCAN single point with electric field gradients (8 atoms, 1,125 k-points): 18 s on 4 vCPUs (AMD EPYC).", "r²SCAN single point (8 atoms, 512 k-points): 19 s on 4 vCPUs (AMD EPYC).", "Together these used 5.9 vCPU-minutes."]}}